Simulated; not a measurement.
{"formula": "CoGe4", "space_group": "P3_121", "property": "electric field gradients and quadrupole couplings", "method": {"name": "r²SCAN", "program": "dft", "known_error": "In our tests on 74 crystals, 83 quadrupole couplings of various elements lay typically 10% from the measured ones, and within 25% four times in five, though small ones can be far off."}, "notes": ["The gradients are for atoms at rest. Vzz is the tensor's principal value of largest size. A coupling is the size of eQVzz/h, for the isotope's tabulated quadrupole moment Q (Stone, IAEA, INDC(NDS)-0833, 2021). A site's number counts its element's sites in the structure's order.", "The remaining notes are on the crystal's structure and ground state.", "r²SCAN puts the magnetic metals Cr, Fe and Co too low in energy beside many of their compounds, so one that has been made can seem unstable, most of all where that element is among its competing phases."], "caution": "Some of these results are doubtful; see the notes after them.", "values": {"sites": {"Co": {"Vzz_1e21_V_per_m2": -1.67, "asymmetry": 0.73, "Vzz_axis": "at 58° to its shortest bond (to Ge)", "isotope": "59Co", "quadrupole_coupling_size_MHz": 16.9, "highest_NQR_line_MHz": 3.43}, "Ge1": {"Vzz_1e21_V_per_m2": 4.37, "asymmetry": 0.93, "isotope": "73Ge", "quadrupole_coupling_size_MHz": 20.7, "highest_NQR_line_MHz": 3.19}, "Ge2": {"Vzz_1e21_V_per_m2": -3.61, "asymmetry": 0.46, "isotope": "73Ge", "quadrupole_coupling_size_MHz": 17.1, "highest_NQR_line_MHz": 2.8}, "Ge3": {"Vzz_1e21_V_per_m2": 14.2, "asymmetry": 0.45, "isotope": "73Ge", "quadrupole_coupling_size_MHz": 67.3, "highest_NQR_line_MHz": 11.0}}}, "structure": {"cell": {"a": 6.052, "c": 7.639}, "sites": [["Co", "3a", 0.318, 0, "1/3"], ["Ge", "3b", 0.061, 0, "5/6"], ["Ge", "3b", 0.615, 0, "5/6"], ["Ge", "6c", 0.2336, 0.4922, 0.9374]], "relaxed_in": "r²SCAN", "starting_structure": "a guess, made by putting other elements into a known structure and scaling its cell"}, "ground_state": {"method": "r²SCAN", "program": "dft", "energy_above_hull_meV_per_atom": 141, "magnetic_order": "none"}, "notes_on_the_results": {"notes": ["By Löwdin's projections, Co's d orbitals hold 8.00 electrons, and dxy + dx²−y² − (dxz + dyz)/2 − dz² is −0.06, with z along the axis of Vzz. These counts move charge from anions to cations, so they compare only between sites with like neighbours, and to about 0.03 electron. A positive imbalance makes Vzz more positive, but uneven p orbitals, which aren't counted, often outweigh it.", "At Ge1, Ge2 and Ge3, a coarser mesh of k-points may change the gradient by up to a quarter, or by 0.04 × 10²¹ V/m² where it is small.", "Where the asymmetry is near 1, Vzz's sign and axis say little."]}, "run_times": {"this_property": ["r²SCAN single point with electric field gradients, 2 runs (15 atoms): 18 s (448 k-points) and 29 s (972 k-points) on 16 vCPUs (AMD EPYC).", "r²SCAN single point (15 atoms, 448 k-points): 25 s on 16 vCPUs (AMD EPYC).", "Together these used 19 vCPU-minutes."]}}